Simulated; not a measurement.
{"formula": "TaOF3", "space_group": "Cmcm", "property": "infrared spectrum", "method": {"name": "r²SCAN+rVV10, from the harmonic vibrations at Γ and the Born charges, with the response to a field in r²SCAN", "program": "dft", "known_error": "In our tests of r²SCAN on 200 measured infrared and Raman lines of 41 crystals, half of the frequencies were within 1.6% and nine in ten within 7%, soft ones worst, but no intensity was compared with a measurement."}, "notes": ["By symmetry, the optical modes are 3Ag + 3B1g + B2g + 2B3g, seen in Raman spectra alone; 5B1u + 6B2u + 4B3u, seen in infrared spectra alone; and 3Au, seen in neither.", "Only a few kinds of bond are examined in naming a mode's motion, so it may also stretch others.", "The lines are at their harmonic, transverse frequencies. Stability away from Γ wasn't calculated. Intensities are areas, averaged over directions and for a mole of the formula as it's written. A relative one has the largest as 100, and is null where symmetry forbids the line. Brackets give the direction of the field that is absorbed. Only the main shares of the kinetic energy are given.", "The values leave out spin–orbit coupling.", "The remaining notes are on the crystal's structure and ground state.", "In a wide-gap oxide of Ti, V, Nb, Ta, Mo or W, the gap in r²SCAN+rVV10 is typically 0 to 15% below the measured edge of absorption, by our tests."], "values": {"infrared_active_lines": 15, "strongest_line_cm-1": 679, "its_intensity_km_per_mol": 1515, "total_intensity_km_per_mol": 4430, "highest_polar_longitudinal_frequency_cm-1": 1060, "lines": [{"frequency_cm-1": 81, "symmetry": "B1u (∥ c)", "relative_intensity": 0, "raman_active": false, "kinetic_energy": "F 74%, O 25%"}, {"frequency_cm-1": 88, "symmetry": "Au", "relative_intensity": null, "raman_active": false, "kinetic_energy": "F 96%"}, {"frequency_cm-1": 102, "symmetry": "B1u (∥ c)", "relative_intensity": 25, "raman_active": false, "kinetic_energy": "F 73%, Ta 23%"}, {"frequency_cm-1": 109, "symmetry": "B1g", "relative_intensity": null, "raman_active": true, "kinetic_energy": "Ta 84%, F 16%"}, {"frequency_cm-1": 123, "symmetry": "B2u (∥ b)", "relative_intensity": 11, "raman_active": false, "kinetic_energy": "F 85%"}, {"frequency_cm-1": 129, "symmetry": "B3u (∥ a)", "relative_intensity": 0, "raman_active": false, "kinetic_energy": "F 84%"}, {"frequency_cm-1": 157, "symmetry": "Ag", "relative_intensity": null, "raman_active": true, "kinetic_energy": "F 95%"}, {"frequency_cm-1": 195, "symmetry": "B2u (∥ b)", "relative_intensity": 11, "raman_active": false, "kinetic_energy": "F 79%"}, {"frequency_cm-1": 201, "symmetry": "B1u (∥ c)", "relative_intensity": 10, "raman_active": false, "kinetic_energy": "O 63%, F 34%"}, {"frequency_cm-1": 207, "symmetry": "B3g", "relative_intensity": null, "raman_active": true, "kinetic_energy": "F 83%, Ta 17%"}, {"frequency_cm-1": 239, "symmetry": "B2g", "relative_intensity": null, "raman_active": true, "kinetic_energy": "F 100%"}, {"frequency_cm-1": 249, "symmetry": "B1g", "relative_intensity": null, "raman_active": true, "kinetic_energy": "F 100%"}, {"frequency_cm-1": 251, "symmetry": "Au", "relative_intensity": null, "raman_active": false, "kinetic_energy": "O 60%, F 40%"}, {"frequency_cm-1": 274, "symmetry": "Ag", "relative_intensity": null, "raman_active": true, "kinetic_energy": "Ta 94%"}, {"frequency_cm-1": 291, "symmetry": "B3u (∥ a)", "relative_intensity": 7, "raman_active": false, "kinetic_energy": "F 45%, O 42%"}, {"frequency_cm-1": 302, "symmetry": "B3g", "relative_intensity": null, "raman_active": true, "kinetic_energy": "Ta 83%, F 17%"}, {"frequency_cm-1": 311, "symmetry": "Au", "relative_intensity": null, "raman_active": false, "kinetic_energy": "F 64%, O 36%"}, {"frequency_cm-1": 343, "symmetry": "B3u (∥ a)", "relative_intensity": 0, "raman_active": false, "kinetic_energy": "F 63%, O 36%"}, {"frequency_cm-1": 358, "symmetry": "B2u (∥ b)", "relative_intensity": 5, "raman_active": false, "kinetic_energy": "O 80%, F 19%"}, {"frequency_cm-1": 453, "symmetry": "B1u (∥ c)", "relative_intensity": 25, "raman_active": false, "kinetic_energy": "F 91%", "motion": "stretches Ta–F"}, {"frequency_cm-1": 459, "symmetry": "B2u (∥ b)", "relative_intensity": 31, "raman_active": false, "kinetic_energy": "F 89%", "motion": "stretches Ta–F"}, {"frequency_cm-1": 609, "symmetry": "B3u (∥ a)", "relative_intensity": 30, "raman_active": false, "kinetic_energy": "F 86%", "motion": "stretches Ta–F"}, {"frequency_cm-1": 624, "symmetry": "B1g", "relative_intensity": null, "raman_active": true, "kinetic_energy": "F 84%, Ta 16%", "motion": "stretches Ta–F"}, {"frequency_cm-1": 636, "symmetry": "B2u (∥ b)", "relative_intensity": 9, "raman_active": false, "kinetic_energy": "F 95%", "motion": "stretches Ta–F"}, {"frequency_cm-1": 664, "symmetry": "Ag", "relative_intensity": null, "raman_active": true, "kinetic_energy": "F 99%", "motion": "stretches Ta–F"}, {"frequency_cm-1": 679, "symmetry": "B1u (∥ c)", "relative_intensity": 100, "raman_active": false, "kinetic_energy": "O 93%", "motion": "stretches Ta–O"}, {"frequency_cm-1": 993, "symmetry": "B2u (∥ b)", "relative_intensity": 25, "raman_active": false, "kinetic_energy": "O 89%", "motion": "stretches Ta–O"}]}, "structure": {"cell": {"a": 8.191, "b": 5.57, "c": 5.6}, "sites": [["Ta", "4c", 0, 0.2239, 0.25], ["O", "4a", 0, 0, 0], ["F", "4b", 0, 0.5, 0], ["F", "8g", 0.2245, 0.2899, 0.25]], "relaxed_in": "r²SCAN+rVV10", "starting_structure": "a calculated one from the Open Quantum Materials Database"}, "ground_state": {"method": "r²SCAN+rVV10", "program": "dft", "energy_above_hull_meV_per_atom": 0, "magnetic_order": "none"}, "notes_on_the_results": {"notes": ["The Born charges, as means over directions and each element's atoms, are 6.46 for Ta, −2.68 for O and −1.26 for F. A line's dipole needn't follow from the mean Born charges, since their principal values run from 5.15 to 7.71 for Ta, from −6.35 to −0.79 for O and from −3.49 to −0.57 for F."]}, "run_times": {"this_property": ["r²SCAN+rVV10 finite-difference Γ-point phonons with their ground state (10 atoms, 72 k-points): 20 s on 16 vCPUs (AMD EPYC).", "r²SCAN DFPT permittivity and Born charges with their ground state (10 atoms, 72 k-points, further k-points of its own for the field's response): 10 s on 16 vCPUs (AMD EPYC).", "Together these used 8.0 vCPU-minutes."]}}